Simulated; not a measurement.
{"material": "amorphous Fe₆₉Cr₂₁Nb₁₀", "nominal_atomic_percent": {"Cr": 21.0, "Fe": 69.0, "Nb": 10.0}, "how_its_cells_were_made": "The learned potential PET-OMat-S 1.0 cooled 4 melts of about 100 atoms (starting temperature 1500 to 1800 K) at 12 to 100 K/ps, with its pressure corrected to DFT's, to 45% of their starting temperature, and then to 300 K in a few ps. VASP, in r²SCAN at one k-point, with collinear spin from a ferromagnetic start, then relaxed each glass's atoms and volume at 0 K. So fast a quench leaves more disorder than a real glass has, and the composition may really crystallise or unmix.", "cell": "Number 2 of 2. One cell's values scatter about the glass's.", "atoms_in_the_cell": {"Cr": 21, "Fe": 69, "Nb": 10}, "structure": {"method": "A learned potential's quench, relaxed in r²SCAN by VASP.", "cubic_cell_side_angstrom": 10.864, "positions_angstrom": {"Cr": [[6.08, 3.81, 0.62], [8.78, 3.87, 8.19], [9.23, 9.07, 0.79], [3.15, 10.52, 6.42], [9.93, 2.4, 2.18], [10.66, 9.14, 9.78], [8.58, 2.52, 4.04], [1.83, 7.45, 6.83], [0.56, 2.63, 0.35], [4.64, 10.84, 10.03], [2.6, 1.13, 0.4], [7.96, 9.2, 7.25], [3.79, 1.17, 2.84], [0.2, 10.79, 1.26], [7.33, 4.53, 4.58], [10.22, 4.77, 0.99], [5.66, 10.28, 6.57], [6.54, 8.7, 4.98], [0.36, 3.54, 7.12], [4.98, 1.31, 5.18], [6.28, 9.93, 8.95]], "Fe": [[6.57, 5.08, 7.03], [0.65, 8.08, 0.93], [0.74, 0.45, 9.58], [4.06, 8.2, 5.84], [1.37, 9.53, 8.01], [9.26, 6.79, 1.78], [10.19, 8.19, 7.52], [1.26, 5.04, 5.03], [10.12, 1.98, 8.85], [4.33, 2.66, 9.9], [6.8, 1.4, 10.11], [8.35, 6.28, 8.31], [7.8, 1.07, 7.95], [4.25, 9.91, 1.46], [3.23, 4.95, 9.82], [2.27, 0.98, 4.69], [5.16, 3.71, 5.43], [2.86, 7.55, 1.29], [9.21, 0.84, 0.16], [2.36, 9.54, 10.54], [3.0, 5.64, 2.89], [9.3, 4.48, 5.85], [5.85, 5.71, 9.6], [9.53, 2.0, 6.36], [5.43, 5.07, 3.01], [4.46, 4.19, 7.84], [2.94, 0.67, 8.61], [7.88, 4.4, 2.1], [10.63, 5.91, 7.48], [8.69, 3.1, 10.7], [0.71, 6.47, 2.68], [6.63, 3.49, 8.97], [3.89, 6.56, 8.02], [5.91, 6.42, 5.11], [1.15, 4.01, 2.61], [8.2, 6.8, 6.01], [3.35, 3.47, 1.34], [7.71, 7.92, 9.91], [5.18, 1.42, 1.06], [7.76, 8.86, 2.91], [8.7, 10.25, 9.33], [7.13, 2.73, 6.36], [0.98, 9.43, 5.5], [6.1, 10.84, 3.09], [1.67, 5.49, 0.61], [2.26, 7.61, 4.23], [5.88, 2.68, 3.25], [9.86, 4.79, 3.54], [4.44, 5.68, 0.89], [0.97, 1.08, 6.96], [1.9, 2.79, 9.06], [7.76, 6.62, 3.6], [8.8, 0.03, 2.62], [7.46, 1.79, 1.7], [9.96, 10.58, 7.1], [5.17, 1.65, 7.81], [6.82, 6.76, 1.22], [10.15, 6.81, 10.07], [3.71, 9.05, 8.32], [3.19, 3.35, 3.92], [1.49, 1.66, 2.58], [10.38, 8.86, 3.04], [0.16, 4.6, 9.5], [9.14, 9.09, 5.08], [4.16, 9.93, 4.23], [8.11, 5.38, 10.54], [2.06, 5.07, 7.67], [0.45, 2.87, 4.69], [1.75, 7.14, 9.46]], "Nb": [[10.61, 0.43, 4.34], [2.09, 9.68, 2.8], [6.81, 9.94, 0.73], [4.94, 7.81, 2.89], [7.76, 0.37, 5.19], [5.99, 7.6, 7.61], [3.68, 5.66, 5.44], [10.5, 7.01, 4.98], [4.8, 7.94, 10.41], [2.91, 2.71, 6.5]]}}, "density": {"method": "The volume that VASP's r²SCAN gave after the learned potential's quench.", "known_error": "Against 31 measured amorphous metals it was 3% high on average, and its root-mean-square error in a change was 9%.", "g_per_cm3": 7.61}}